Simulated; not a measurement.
{"formula": "Ca5ZnO6", "space_group": "C2/m", "property": "Bader charges", "method": {"name": "r²SCAN, with Bader's analysis of the density", "program": "our DFT code", "known_error": "In our tests on over 100 crystals, our DFT code's and VASP's mean charges of an element differed by 0.01 e in the median, and by about 0.3 e at most, in perchlorates, where our DFT code's match a calculation with all the electrons."}, "notes": ["A Bader charge is not an oxidation state: in a salt it's usually smaller, and in an alloy it also counts how the atoms share the space.", "Our own script averages the atoms' charges, and gives any maximum of the density on a bond between two like atoms of a non-metal or metalloid to those atoms.", "The remaining notes are on the crystal's structure and ground state.", "The gap in r²SCAN is typically 20 to 30% too narrow, by our tests."], "structure": {"cell": {"a": 5.769, "b": 10.009, "c": 5.758, "beta": 109.37}, "sites": [["Ca", "2a", 0, 0, 0], ["Ca", "4g", 0, 0.3361, 0], ["Ca", "4h", 0, 0.1672, 0.5], ["Zn", "2d", 0, 0.5, 0.5], ["O", "4i", 0.2589, 0, 0.7417], ["O", "8j", 0.2444, 0.3381, 0.7465]], "relaxed_in": "r²SCAN", "starting_structure": "a calculated one from the Alexandria database"}, "values": {"mean_charges_e": {"Ca": 1.52, "Zn": 1.24, "O": -1.48}, "mean_basin_volumes_Å3": {"Ca": 11.3, "Zn": 10.7, "O": 14.9}}, "ground_state": {"method": "r²SCAN", "program": "our DFT code", "energy_above_hull_meV_per_atom": 58, "magnetic_order": "none"}, "run_times": {"this_property": ["Our DFT code, r²SCAN single point with Bader charges (12 atoms, 294 k-points): 20 s on 4 vCPUs (AMD EPYC)."]}}